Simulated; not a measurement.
{"formula": "La2MgMnO6", "space_group": "R-3", "property": "refractive index and optical absorption", "method": {"name": "r²SCAN+U by independent particles, moved to HSE06's gap, without excitons, local fields, phonons or spin–orbit coupling", "program": "dft", "known_error": "We have no test on magnets, and in our tests on 54 other crystals with direct gaps over 1.2 eV, it missed the refractive index measured below the gap by 3% on average."}, "notes": ["In a magnet one shift for all transitions is crude, and those within an ion's own shell, which colour many such crystals, are missing. r²SCAN+U misplaces the f levels of La, so the transitions from or to them are unreliable.", "The onsets share the error of HSE06's gap. In our tests on 44 magnetic insulators of 3d metals, HSE06 missed the measured gap, mostly an edge of absorption, by 0.7 eV on average, and was usually too wide.", "The remaining notes are on the crystal's structure and ground state.", "In our tests on oxides, the gap in r²SCAN with a U missed measured ones by 0.5 eV on average, and was about as often too wide as too narrow.", "r²SCAN+U can choose the wrong magnetic order, or give one to a crystal that really has none."], "caution": "Some of these results are doubtful; see the notes after them.", "structure": {"cell": {"a": 5.517, "c": 13.283}, "sites": [["La", "6c", 0, 0, 0.2505], ["Mg", "3a", 0, 0, 0], ["Mn", "3b", 0, 0, 0.5], ["O", "18f", 0.0138, 0.4483, 0.2479]], "relaxed_in": "r²SCAN+U (U = 1.7 eV on Mn)", "starting_structure": "a calculated one from the Materials Project"}, "values": {"refractive_index_at_long_wavelengths": 2.19, "electronic_permittivity": 4.8, "refractive_index_at_589_nm": 2.26, "refractive_index_at_589_nm_by_polarisation": {"across c": 2.27, "along c": 2.23}, "birefringence_at_long_wavelengths": 0.039, "birefringence_at_589_nm": 0.041, "abbe_number": 25, "onset_of_direct_absorption_at_1_per_μm_eV": 4.29, "onset_above_band_gap_eV": 0.26, "onset_of_direct_absorption_at_10_per_μm_eV": 4.5, "direct_absorption_at_589_nm_per_μm": 0, "efficiency_of_an_ideal_solar_cell_0.5_μm_thick_by_direct_absorption_percent": 0.0}, "ground_state": {"method": "r²SCAN+U", "program": "dft", "energy_above_hull_meV_per_atom": 0, "magnetic_order": "antiferromagnetic"}, "notes_on_the_results": {"notes": ["Every transition is moved up by 1.12 eV, which makes the least direct gap 4.18 eV, as in HSE06. The band gap in HSE06 is 4.03 eV, and without phonons nothing is absorbed between the two.", "The transition across r²SCAN+U's least direct gap is forbidden or nearly so: its Kane energy 2|p|²/m is under 0.01 eV. The first transition at that point whose mean Kane energy is 1 eV or more lies 2.24 eV higher.", "Some polarisation reaches 1 per μm at 4.24 eV, and at 4.37 eV all of them do, a spread of 0.13 eV. By axis, it is first reached at 4.27 eV across c and 4.36 eV along c.", "Up to 11 eV, the mean ε₂, smoothed, has peaks of 4.3 at 5.1 eV, 6.1 at 7.0 eV and 7.0 at 9.3 eV.", "The order of its spins splits polarisations that the given structure makes alike, so the spread of the onsets is unsure, and the birefringence may owe something to that order."]}, "run_times": {"this_property": ["HSE06 single point with band energies (20 atoms, 32 k-points, bands at 1 k-point, spin-polarised): 2.6 min on 16 vCPUs (AMD EPYC).", "r²SCAN+U single point with independent-particle optics, 2 runs (20 atoms, 200 k-points, spin-polarised): 2.2 min (1 k-point for the optics, 88 empty bands) and 27 min (112 empty bands) on 16 vCPUs (AMD EPYC).", "Together these used 8.5 vCPU-hours."]}}